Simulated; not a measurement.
{"formula": "Y8Bi3AsTe4", "space_group": "R-3m", "property": "Bader charges", "method": {"name": "r²SCAN+rVV10, with Bader's analysis of the density", "program": "our DFT code", "known_error": "In our tests on over 100 crystals, our DFT code's and VASP's mean charges of an element differed by 0.01 e in the median, and by about 0.3 e at most, in perchlorates, where our DFT code's match a calculation with all the electrons."}, "notes": ["Sites are numbered by element in the order of the structure's list, and are given only where an element's atoms differ by 0.05 e or more.", "A Bader charge is not an oxidation state: in a salt it's usually smaller, and in an alloy it also counts how the atoms share the space.", "Our own script averages the atoms' charges, and gives any maximum of the density on a bond between two like atoms of a non-metal or metalloid to those atoms.", "Electrons between the atoms, as in an electride, count as an atom's unless the density has a maximum there.", "The values leave out spin–orbit coupling."], "structure": {"cell": {"a": 8.723, "c": 21.299}, "sites": [["Y", "6c", 0, 0, 0.2492], ["Y", "18h", 0.1583, 0.8417, 0.5785], ["Bi", "9d", 0.5, 0, 0.5], ["As", "3b", 0, 0, 0.5], ["Te", "3a", 0, 0, 0], ["Te", "9e", 0.5, 0, 0]], "relaxed_in": "r²SCAN+rVV10", "starting_structure": "a calculated one from the Alexandria database"}, "values": {"mean_charges_e": {"Y": 1.69, "Bi": -1.78, "As": -2.06, "Te": -1.52}, "charges_of_unlike_sites_e": {"Te1": -1.45, "Te2": -1.55}, "mean_basin_volumes_Å3": {"Y": 17.1, "Bi": 42.7, "As": 36.1, "Te": 41.6}}, "ground_state": {"method": "r²SCAN+rVV10", "program": "our DFT code", "energy_above_hull_meV_per_atom": 23, "magnetic_order": "none"}, "run_times": {"this_property": ["Our DFT code, r²SCAN+rVV10 single point with Bader charges (16 atoms, 8×8×8 k-mesh): 55 s on 16 vCPUs (Intel Xeon)."]}}